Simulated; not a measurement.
{"formula": "AgNiPdO4", "space_group": "Imma", "property": "relaxed structure and formation energy", "method": {"name": "r²SCAN+U (U = 2.4 eV on Ni)", "program": "dft", "known_error": "On oxides and halides with a U in our tests, it missed measured formation enthalpies by 0.03 eV per atom and volumes by 1% on average. Its competing phases and elements may have used any of our builds. Put on one zero, their energies agreed within 0.13 meV per atom in nine of ten, but about one magnetic run in fifty ended in another state."}, "notes": ["A learned potential took the relaxation's first steps, and DFT finished it. No distortion of lower symmetry was looked for, except any that an order of spins or orbitals brings, so the crystal may be unstable against one.", "The energies of the metals with a U, and of O₂, F₂ and Cl₂, each have a shift that is fitted to measured formation enthalpies.", "A label such as O1 counts that element's sites, in the structure's order.", "The formation energy is relative to fcc Ag, Ni's fitted energy, fcc Pd (ferromagnetic in r²SCAN, unlike the real metal; the moments lower that metal by about 10 meV per Pd atom) and O₂'s fitted energy.", "Our list of phases has no other structure of this formula, so none was compared.", "r²SCAN+U can choose the wrong magnetic order, or give one to a crystal that really has none."], "caution": "Some of these results are doubtful; see the notes after them.", "structure": {"cell": {"a": 5.882, "b": 6.222, "c": 8.915}, "sites": [["Ag", "4e", 0, 0.25, 0.6503], ["Ni", "4c", 0.25, 0.25, 0.25], ["Pd", "4a", 0, 0, 0], ["O", "8h", 0, 0.0466, 0.2238], ["O", "8i", 0.2193, 0.25, 0.0127]], "relaxed_in": "r²SCAN+U (U = 2.4 eV on Ni)", "before_relaxation": {"source": "a calculated one from the Alexandria database", "space_group": "Imma", "cell": {"a": 6.053, "b": 6.279, "c": 8.997}, "sites": [["Ag", "4e", 0, 0.25, 0.645], ["Ni", "4c", 0.25, 0.25, 0.25], ["Pd", "4a", 0, 0, 0], ["O", "8h", 0, 0.0431, 0.2247], ["O", "8i", 0.2174, 0.25, 0.0135]]}}, "values": {"formation_energy_eV_per_atom": -0.673, "energy_above_hull_meV_per_atom": 34, "band_gap_eV": 0.0, "states_at_fermi_level_per_eV_per_atom": 0.16, "unenhanced_sommerfeld_coefficient_mJ_per_K2_per_mol_of_atoms": 0.37, "density_g_per_cm3": 6.86, "volume_Å3_per_atom": 11.65, "magnetic_order": "ferromagnetic", "kind_of_order_is_decided_in_this_method": true, "net_moment_μB_per_formula_unit": 1.0, "dimensions_of_bonding": 3, "is_polar": false, "nearest_neighbours_Å": {"Ni–O": 1.95, "Pd–O": 2.02, "Ag–O": 2.16}, "neighbours": {"Ag": "4 O (2 at 2.16 and 2 at 2.20 Å) [AgO₄ tetrahedron, angles 97 to 117°]", "Ni": "6 O (4 at 1.95 and 2 at 2.12 Å) [NiO₆ octahedron, angles 79 to 101°]", "Pd": "6 O at 2.02 Å [PdO₆ octahedron, angles 79 to 101°]", "O1": "2 Ni at 1.95 Å, 1 Pd at 2.02 Å and 1 Ag at 2.16 Å", "O2": "2 Pd at 2.02 Å, 1 Ni at 2.12 Å and 1 Ag at 2.20 Å"}, "shortest_distances_of_other_pairs_Å": {"Ni–Ni": 2.94, "Ni–Pd": 3.09, "Pd–Pd": 3.11, "Ag–Ag": 3.44, "Ag–Pd": 3.48, "Ag–Ni": 3.55}, "lowest_mixture_of_other_formulas": [{"formula": "Ag2NiPdO4", "space_group": "P2/m", "share_of_atoms": 0.571, "formation_energy_eV_per_atom": -0.699, "structure_is_from": "our own calculations"}, {"formula": "NiPdO3", "space_group": "R-3", "share_of_atoms": 0.357, "formation_energy_eV_per_atom": -0.86, "structure_is_by_analogy": true}, {"formula": "O2", "share_of_atoms": 0.071}], "energy_above_that_mixture_meV_per_atom": 34}, "notes_on_the_results": {"notes": ["The hull is built from a list of measured and predicted phases of these elements, in the same method. Most of those were relaxed by a learned potential and then loosely by DFT, which in a few left the potential's cell as it was. Where a further search of such a phase's structure and magnetic order ended lower and lowers the hull, that result counts.", "The states at the Fermi level are averaged over about 0.1 eV. Its bands overlap so little that this average may be what gives it most of them, so they and the Sommerfeld coefficient are only rough.", "Through its 4 O, Ag shares corners with 6 Ni and 6 Pd. Through its 6 O, Ni shares edges with 2 Ni and 4 Pd, and corners with 6 Ag. Through its 6 O, Pd shares edges with 4 Ni and 2 Pd, and corners with 6 Ag.", "Occupations of the d shells' natural orbitals, out of 1 for each spin, with U = 2.4 eV on Ni: Ni, majority 1.00 × 2, 0.99, 0.98, 0.80 and minority 1.00, 0.99 × 2, 0.25, 0.19.", "The electrons with a U may settle in several states, and this is the lowest that a search found in this cell.", "It has no gap, as the valence and conduction bands overlap, by at least 0.15 eV.", "The crystal comes out as a metal with its U, which suits insulators: a U favours moments, and an order of charges or orbitals that would open a gap can be missed."]}, "run_times": {"relaxation_and_ground_state": ["The learned potential PET-OMat, first guess at the structure, which DFT may not use (14 atoms): 13 s on 4 vCPUs (AMD EPYC).", "r²SCAN+U single point, 11 runs (14 atoms): from 9 s (45 k-points, spin-polarised, light settings) to 27 s (192 k-points, spin-polarised, light settings) on 4 vCPUs (AMD EPYC), summing to 3.4 min.", "r²SCAN+U single point, 13 runs (spin-polarised): from 11 s (14 atoms, 192 k-points, light settings) to 2.0 min (56 atoms, 144 k-points) on 16 vCPUs (AMD EPYC), summing to 8.9 min.", "r²SCAN+U search for the lowest filling of the orbitals, 2 runs (14 atoms, 16 k-points, spin-polarised, light settings): 11 to 13 s each on 4 vCPUs (AMD EPYC).", "r²SCAN+U relaxation, 4 runs (spin-polarised): from 25 s (14 atoms, 6×6×6 k-mesh, 7 steps) to 4.5 min (28 atoms, 288 k-points, 7 steps) on 16 vCPUs (AMD EPYC), summing to 9.7 min.", "r²SCAN+U single point with band energies, 5 runs (14 atoms, 576 k-points, spin-polarised): from 17 s (bands at 8 k-points) to 51 s (bands at 225 k-points) on 16 vCPUs (AMD EPYC), summing to 2.9 min.", "Together these used 6.0 vCPU-hours."]}}